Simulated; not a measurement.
{"material": "ZrPd3", "space_group": "P6_3/mmc (194)", "method": "Plane-wave PAW DFT in our DFT code, on a perfect, fully ordered crystal, which may really be disordered, or stable only at another pressure or temperature. The main method, r²SCAN, relaxed it at 0 K within its space group, and searched its primitive cell for a lower electronic or magnetic state. Its Fermi surface is in r²SCAN, PBEsol, LAK (the meta-GGA of Lebeda, Aschebrock and Kümmel), HSE06 and r²SCAN with spin–orbit coupling, all from that structure and any moments, with no further search. Spin–orbit coupling is left out unless it's named. The interpolated bands were cut into sheets at a row of energies, for a thermal mean at 295 K, and Chambers's formula was summed over the electrons' semiclassical orbits on them, without magnetic breakdown. Except in any section on phonons, the scattering isn't calculated. Every state is assumed to have either the same mean free path λ or the same relaxation time, whose size then cancels from the weak-field Hall coefficient.", "definitions": "The Hall tensor R is that of E = (R B) × J, and is negative for electrons. Its mean is a third of its trace. The Hall density is 1/|eR|, from that mean, and counts the carriers only for a single round pocket. ρλ is the resistivity times an equal path, and its mean is that of the mean conductivity. The Hall mobility is the size of the mean R over the mean resistivity, so in an anisotropic metal it mixes directions. It's left out where the anisotropy is extreme, or puts it above the mobility for every choice of axes. The ballistic conductance is per area of the named plane. x lies along a, y in the plane of a and b, and z at right angles to both.", "tests": "Our tests, as shares of a Hall tensor's largest component (or of 0.5e-10 m³/C, if that is more), for assumed scattering: in the main method, finer meshes and sheets moved about 4,000 metals' tensors at 0 K by a median 0.3%, about one in 100 by over 10%, and the worst by 56%. Our own sum over the triangles stands in for the orbits where the usual sheets failed, where ρλ differs over tenfold between directions, or where the tensors at 0 and 295 K lie very far apart. In PBEsol, VASP with BoltzTraP2 repeated 131 cells of up to 8 atoms within a median 2.5% for equal paths and 5% for equal times, though a tenth were over about 20% off, and the worst 73%. The finer settings moved the mean transverse magnetoresistance at 100 T nm by a median 0.3% of itself and up to 20%, where it's over 0.001%. HSE06's k-mesh is twice as coarse as the others', and neither it nor the phonons' meshes were tested.", "lab_check": "Our Hall coefficients missed their lab check, which was fixed beforehand for equal paths. In 15 nonmagnetic compounds at room temperature, two of them silicides and none an aluminide, the main method's differed from the measured ones by a median 59%, with one sign wrong, and 5 of 14 elements' signs were wrong too. For equal times the compounds' differed by 57%, with no sign wrong. With the phonons' own scattering they differed by 39%, with no sign wrong, in the 14 that gave a value. Most of the measurements are of films or were read off figures, and three doubtful ones were left out. Other studies of three of our worst misses, which we looked for only afterwards, differ from those used by up to tenfold and lie nearer to ours, so these figures may overstate our errors up to twofold.", "series": ["The Pd–Zr system: Hall coefficients", "Crystals in P6_3/mmc with 6+6 Pd and 2+2 X in the primitive cell: Hall coefficients"], "doubts": ["Some of these results are doubtful; see the notes after them."], "with_the_phonons'_scattering": "Its phonons weren't calculated, so its stability is unchecked too.", "Hall_coefficient_at_295_K_for_assumed_scattering_1e-10_m3_C": {"r²SCAN": {"equal_mean_free_paths": {"field along a": -1.47, "field along c": 17.0, "mean": 4.68}, "equal_relaxation_times": {"field along a": 10.7, "field along c": 27.1, "mean": 16.2}}, "PBEsol": {"equal_mean_free_paths": {"field along a": -1.65, "field along c": 18.3, "mean": 5.01}, "equal_relaxation_times": {"field along a": 13.6, "field along c": 31.0, "mean": 19.4}}, "LAK": {"equal_mean_free_paths": {"field along a": -0.892, "field along c": 16.5, "mean": 4.9}, "equal_relaxation_times": {"field along a": 8.84, "field along c": 24.4, "mean": 14.0}}, "HSE06": {"equal_mean_free_paths": {"field along a": -1.41, "field along c": 16.9, "mean": 4.68}, "equal_relaxation_times": {"field along a": 8.15, "field along c": 24.3, "mean": 13.5}}, "r²SCAN with spin–orbit coupling": {"equal_mean_free_paths": {"field along a": -1.51, "field along c": 17.0, "mean": 4.64}, "equal_relaxation_times": {"field along a": 10.8, "field along c": 27.4, "mean": 16.3}}}, "its_mean_for_equal_paths": {"sign": "All 5 methods with a value have it positive, though they share that assumption.", "range_across_methods_1e-10_m3_C": 0.37, "as_percent_of_their_mean_size": 7.7}, "from_that_mean": {"r²SCAN": {"sign": "as of holes", "Hall_density_1e22_per_cm3": 1.33, "Hall_density_per_atom": 0.213, "Hall_mobility_for_each_nm_of_path_cm2_V_s": 1.39}, "PBEsol": {"sign": "as of holes", "Hall_density_1e22_per_cm3": 1.25, "Hall_density_per_atom": 0.199, "Hall_mobility_for_each_nm_of_path_cm2_V_s": 1.41}, "LAK": {"sign": "as of holes", "Hall_density_1e22_per_cm3": 1.27, "Hall_density_per_atom": 0.204, "Hall_mobility_for_each_nm_of_path_cm2_V_s": 1.53}, "HSE06": {"sign": "as of holes", "Hall_density_1e22_per_cm3": 1.33, "Hall_density_per_atom": 0.213, "Hall_mobility_for_each_nm_of_path_cm2_V_s": 1.4}, "r²SCAN with spin–orbit coupling": {"sign": "as of holes", "Hall_density_1e22_per_cm3": 1.34, "Hall_density_per_atom": 0.215, "Hall_mobility_for_each_nm_of_path_cm2_V_s": 1.36}}, "by_band_in_r²SCAN_for_equal_paths": {"about": "The bands near the Fermi level, upwards in energy, but for those with next to no part. Two that a screw axis sticks together on a face of the zone count as one.", "bands": [{"percent_of_the_conductivity": 6.8, "part_of_the_mean_Hall_coefficient_1e-10_m3_C": 2.43}, {"percent_of_the_conductivity": 45.8, "part_of_the_mean_Hall_coefficient_1e-10_m3_C": 8.26}, {"percent_of_the_conductivity": 47.4, "part_of_the_mean_Hall_coefficient_1e-10_m3_C": -6.0}]}, "magnetoresistance": {"about": "The rise of the resistivity in a field, in % and to no finer than 0.001, for equal paths. It depends only on the field times the path. A mean is over fields and currents along x, y and z. These values have no lab check.", "transverse_mean": {"r²SCAN": {"100 T nm": 0.79, "1000 T nm": 33.0}, "PBEsol": {"100 T nm": 0.78, "1000 T nm": 35.0}, "LAK": {"100 T nm": 0.78, "1000 T nm": 30.0}, "HSE06": {"100 T nm": 0.77, "1000 T nm": 32.0}, "r²SCAN with spin–orbit coupling": {"100 T nm": 0.79, "1000 T nm": 33.0}}, "longitudinal_mean": {"r²SCAN": {"100 T nm": 0.16, "1000 T nm": 4.5}, "PBEsol": {"100 T nm": 0.15, "1000 T nm": 4.3}, "LAK": {"100 T nm": 0.16, "1000 T nm": 4.9}, "HSE06": {"100 T nm": 0.16, "1000 T nm": 4.7}, "r²SCAN with spin–orbit coupling": {"100 T nm": 0.15, "1000 T nm": 4.3}}, "in_r²SCAN_at_100_T_nm": {"field along x": {"current along x": 0.22, "current along y": 0.63, "current along z": 1.1}, "field along y": {"current along x": 0.63, "current along y": 0.22, "current along z": 1.1}, "field along z": {"current along x": 0.61, "current along y": 0.61, "current along z": 0.037}}}, "Fermi_surface": {"r²SCAN": {"rho_lambda_1e-16_ohm_m2": {"along a": 41.5, "along c": 24.7, "mean": 33.8}, "mean_speed_1e5_m_s": 5.93, "ballistic_conductance_1e15_S_m2": {"(0001)": 0.285, "(10-10)": 0.201, "(11-20)": 0.198, "(10-11)": 0.211}}, "PBEsol": {"rho_lambda_1e-16_ohm_m2": {"along a": 44.4, "along c": 25.5, "mean": 35.6}, "mean_speed_1e5_m_s": 5.52, "ballistic_conductance_1e15_S_m2": {"(0001)": 0.272, "(10-10)": 0.188, "(11-20)": 0.186, "(10-11)": 0.2}}, "LAK": {"rho_lambda_1e-16_ohm_m2": {"along a": 39.1, "along c": 23.7, "mean": 32.1}, "mean_speed_1e5_m_s": 6.03, "ballistic_conductance_1e15_S_m2": {"(0001)": 0.299, "(10-10)": 0.212, "(11-20)": 0.211, "(10-11)": 0.223}}, "HSE06": {"rho_lambda_1e-16_ohm_m2": {"along a": 41.3, "along c": 24.4, "mean": 33.6}, "mean_speed_1e5_m_s": 6.84, "ballistic_conductance_1e15_S_m2": {"(0001)": 0.288, "(10-10)": 0.202, "(11-20)": 0.2, "(10-11)": 0.212}}, "r²SCAN with spin–orbit coupling": {"rho_lambda_1e-16_ohm_m2": {"along a": 41.8, "along c": 24.9, "mean": 34.1}, "mean_speed_1e5_m_s": 5.9, "ballistic_conductance_1e15_S_m2": {"(0001)": 0.282, "(10-10)": 0.199, "(11-20)": 0.196, "(10-11)": 0.21}}}, "at_0_K": {"Hall_coefficient_1e-10_m3_C": {"r²SCAN": {"equal_mean_free_paths": {"field along a": -1.4, "field along c": 17.4, "mean": 4.87}, "equal_relaxation_times": {"field along a": 10.7, "field along c": 27.1, "mean": 16.2}}}, "largest_change_of_a_component_with_finer_meshes_and_sheets_in_r²SCAN": {"equal_mean_free_paths": {"1e-10_m3_C": 0.003, "percent_of_the_largest_component": 0.0}, "equal_relaxation_times": {"1e-10_m3_C": 0.027, "percent_of_the_largest_component": 0.1}}}, "copper_calculated_likewise": {"Hall_coefficient_at_295_K_1e-10_m3_C": {"with_the_phonons'_scattering": {"r²SCAN": -0.399, "PBEsol": -0.389, "RPBE": -0.477}, "equal_mean_free_paths": {"r²SCAN": -0.357, "PBEsol": -0.358, "LAK": -0.35, "HSE06": -0.375}, "equal_relaxation_times": {"r²SCAN": -0.452, "PBEsol": -0.453, "LAK": -0.444, "HSE06": -0.472}}, "transverse_magnetoresistance_at_100_T_nm_percent": {"r²SCAN": 0.027, "PBEsol": 0.027, "LAK": 0.027, "HSE06": 0.028}}, "structure_in_r²SCAN": {"conventional_cell": {"lengths_A": [5.6436, 5.6436, 9.2789], "angles_deg": [90.0, 90.0, 120.0]}, "primitive_vectors_A": [[5.6436, 0.0, 0.0], [-2.8218, 4.8875, 0.0], [0.0, 0.0, 9.2789]], "fractional_sites": [["Zr", 0.0, 0.0, 0.0], ["Zr", 0.0, 0.0, 0.5], ["Zr", 0.3333, 0.6667, 0.25], ["Zr", 0.6667, 0.3333, 0.75], ["Pd", 0.5, 0.0, 0.0], ["Pd", 0.0, 0.5, 0.0], ["Pd", 0.5, 0.5, 0.0], ["Pd", 0.5, 0.0, 0.5], ["Pd", 0.0, 0.5, 0.5], ["Pd", 0.5, 0.5, 0.5], ["Pd", 0.8304, 0.6608, 0.25], ["Pd", 0.3392, 0.1696, 0.25], ["Pd", 0.8304, 0.1696, 0.25], ["Pd", 0.1696, 0.3392, 0.75], ["Pd", 0.6608, 0.8304, 0.75], ["Pd", 0.1696, 0.8304, 0.75]]}, "notes_on_the_results": {"doubts": ["For a field along at least one axis, the Hall coefficient's sign depends on the scattering."]}, "run_times": ["r²SCAN relaxation of the crystal, with a search for lower electronic states, in our DFT code (16 atoms): 237 s on 32 vCPUs (AMD EPYC 9755).", "r²SCAN Fermi sheets at 295 K, with their orbits in a magnetic field, in our DFT code (16 atoms): 102 s on 16 vCPUs (AMD EPYC 9755).", "r²SCAN Fermi sheets at 0 K, with their orbits in a magnetic field, in our DFT code, 2 runs (16 atoms): 37 to 101 s each on 16 vCPUs (AMD EPYC 9755, Intel Xeon).", "PBEsol Fermi sheets at 295 K, with their orbits in a magnetic field, in our DFT code (16 atoms): 38 s on 16 vCPUs (Intel Xeon).", "LAK Fermi sheets at 295 K, with their orbits in a magnetic field, in our DFT code (16 atoms): 92 s on 16 vCPUs (Intel Xeon).", "HSE06 Fermi sheets at 295 K, with their orbits in a magnetic field, in our DFT code (16 atoms): 302 s on 16 vCPUs (AMD EPYC 9755).", "r²SCAN with spin–orbit coupling Fermi sheets at 295 K, with their orbits in a magnetic field, in our DFT code (16 atoms): 138 s on 16 vCPUs (AMD EPYC)."]}